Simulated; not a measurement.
{"formula": "C4H20N4O6P2Zn", "space_group": "P2_1/c", "property": "spin–orbit splittings at the band edges", "method": {"name": "r²SCAN with spin–orbit coupling", "program": "dft", "known_error": "In our tests on 11 semiconductors with no atom heavier than tellurium, r²SCAN's split-off energies were typically 5% under the measured ones (in Carrier and Wei, arXiv:cond-mat/0403409), while its gaps are usually too narrow, and its spin splittings have had only one test against measurement (Sakano et al., arXiv:1205.3005)."}, "notes": ["The bands, and so the gap, were made self-consistent with spin–orbit coupling, with no atom moved.", "The crystal has an inversion, which with time reversal keeps every level twofold, so no band's spins are split.", "Coordinates of k are in the reciprocal axes of the conventional cell.", "The remaining notes are on the crystal's structure and ground state.", "The gap in r²SCAN+rVV10 is typically 20 to 30% too narrow, by our tests."], "structure": {"cell": {"a": 5.616, "b": 16.787, "c": 6.252, "beta": 89.72}, "sites": [["N", "4e", 0.1044, 0.1191, 0.9371], ["N", "4e", 0.2304, 0.5435, 0.2338], ["H", "4e", 0.0348, 0.7196, 0.7339], ["H", "4e", 0.0697, 0.0812, 0.4399], ["H", "4e", 0.1131, 0.6585, 0.1541], ["H", "4e", 0.1764, 0.1474, 0.0669], ["H", "4e", 0.2164, 0.6837, 0.5216], ["H", "4e", 0.2413, 0.1197, 0.8281], ["H", "4e", 0.2867, 0.4942, 0.1529], ["H", "4e", 0.3844, 0.5677, 0.2894], ["H", "4e", 0.4336, 0.1835, 0.3823], ["H", "4e", 0.4424, 0.2554, 0.2195], ["Zn", "2a", 0, 0, 0], ["C", "4e", 0.0947, 0.6656, 0.6505], ["C", "4e", 0.1157, 0.599, 0.0836], ["P", "4e", 0.2726, 0.6034, 0.8279], ["O", "4e", 0.2773, 0.5207, 0.7312], ["O", "4e", 0.416, 0.1981, 0.2314], ["O", "4e", 0.487, 0.1427, 0.6354]], "relaxed_in": "r²SCAN+rVV10", "starting_structure": "a measured one from the Crystallography Open Database"}, "values": {"r²SCAN_gap_without_the_coupling_eV": 4.66, "r²SCAN_gap_with_the_coupling_eV": 4.66, "valence_top_at": "zone-boundary point k = (0, 0.5, 0.5)", "conduction_bottom_at": "Γ", "valence_spin_splitting_meV": 0, "valence_spin_splitting_coefficient_α_eV_Å": 0, "conduction_spin_splitting_meV": 0, "conduction_spin_splitting_coefficient_α_eV_Å": 0}, "ground_state": {"method": "r²SCAN+rVV10", "program": "dft", "energy_above_hull_meV_per_atom": 129, "magnetic_order": "none"}, "notes_on_the_results": {"notes": ["Without the coupling, neither edge is a threefold level that lies clear of the other bands, so no split-off energy is given."]}, "run_times": {"this_property": ["r²SCAN single point, 2 runs (74 atoms): 8 s (16 k-points) and 22 s (72 k-points) on 16 vCPUs (AMD EPYC).", "r²SCAN single point with band energies, 3 runs (74 atoms, 16 k-points): from 15 s (bands at 10 k-points) to 27 s (bands at 64 k-points) on 16 vCPUs (AMD EPYC), summing to 60 s.", "r²SCAN+SOC single point with band energies (74 atoms, 16 k-points, with a search for the band edges over many further k-points): 47 s on 16 vCPUs (AMD EPYC).", "Together these used 37 vCPU-minutes."]}}